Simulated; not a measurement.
{"material": "amorphous SiO₂/largely crystalline HfO₂ with an oxide layer of Pr, at 10.9×10¹⁴ cations/cm²", "family": "thinner and thicker dipole layers between amorphous silica and largely crystalline hafnia", "design": {"dopant": "Pr", "codopant": null, "share": 50, "cations": 12}, "added_cations_1e14_per_cm2": {"Pr": 10.88}, "method": "Learned potentials made this structure. NEP89 quenched the two films, and PET-MAD relaxed them, and then, with every mass set to 25 u, melted the middle of the stack at 5000 K, held it at 3200 K for 4.5 ps, cooled it to 1400 K in 9 ps and then to 100 K, and relaxed it. r²SCAN in our DFT code at 500 eV (PAW, Γ point, dipole correction) then relaxed it for up to 12 steps, towards 0.12 eV/Å. Atoms tagged 0 stayed where the potentials put them, and those tagged 2 moved as one body. The undoped stacks' and crystalline oxides' values were calculated beforehand in our DFT code, with the same PAW files. A threshold shift is the vacuum step of a blank, which is the same stack with a layer of HfO₂, less this stack's. The learned potential is poor for open 4f shells, so it melted La in place of Pr, and only the DFT relaxation tells the two apart. There Pr is trivalent, with its 4f electrons held in the core, so their levels are left out of the gap. The blank's layer has as many cations as this one. What HSE06 adds to the blank is taken from a blank with eight. No cell was tested for whether bonds still join the silica to the hafnia.", "check_against_measurements": "At this dose the method failed its check. With La, Al and Y, mean shifts from the blank were 0.37 V off, where predicting no shift gives 0.29, though the three came out in the measured order. From the stack with no layer, which wasn't the check's zero, they were 0.20 V off. The measured values were interpolated or scaled from other doses, and the other elements and quantities are unchecked at this one. No measured shift was compared for Pr.", "limits": "There is no silicon channel, gate metal or fixed charge, and the layer was put at the interface by hand. The potentials have no explicit long-range electrostatics. PET-MAD's energies favour large dipoles more than r²SCAN's do, so it probably exaggerates differences between layers. The slab's free faces can set its gap. The melt's height is fixed by an assumed volume for each oxide, which the added thickness mostly repeats.", "note": "This is one small glass. Its step scatters from glass to glass by 0.6 to 1.2 V, depending on the layer, so only the mean of many is a prediction. A state's shares are as our DFT code divides it among the atoms, and another division would give other shares.", "caution": "Some of these results are doubtful; see the notes after them.", "zero_of_the_shifts": "The blank only adds HfO₂ to HfO₂, which should shift nothing, yet its vacuum step lies 0.41 ± 0.05 V from that of the stack with no layer, for an unknown cause. So the zero of these shifts is unsure by about that much, and those from the blank were mostly more negative than the measured ones.", "threshold_shift_of_all_cells_V": {"mean": -0.858, "standard_error": 0.08, "cells": 127, "mean_from_the_stack_with_no_layer": -0.445}, "r2SCAN": {"vacuum_step_hafnia_less_silica_eV": -0.71, "slab_gap_eV": 4.078, "highest_filled_state_shares": {"Si": 0.01, "O": 0.93, "Hf": 0.0, "Pr": 0.06}, "lowest_empty_state_shares": {"Si": 0.07, "O": 0.54, "Hf": 0.11, "Pr": 0.29}, "threshold_shift_V": -0.914, "largest_force_left_eV_per_angstrom": 0.866, "dopants": {"Pr": {"effective_coordination_number": 5.53, "oxygen_bond_angstrom": 2.416, "share_of_its_oxygens_on_Si": 0.45, "share_of_its_oxygens_on_Hf": 0.48}}, "Si_O_Si_bridges": 40, "oxygens_on_one_Si": 16, "O_O_bonds": 0}, "structure_from_the_learned_potentials": {"cell_angstrom": [10.5, 10.5, 31.0], "elements": "Si Si O O O O Si Si O Si Si Si O O Si O O O O O Si Si Si O Si Si O O Si Si O Si O O O O O Si Si O O O O O O O O O O O Si O Si O O O Si O O O Si O O O O O O O O Si Si O O O O O Hf Hf Hf O O O Hf O O O O O Hf O Hf O Hf O O O O Hf O O Hf O Hf Hf Hf O O Hf Hf O Hf O O O O O Hf O O O O O Hf Hf Hf O Hf O Hf O O O O O O Hf O O O O O Hf O Hf Pr O O O O O Pr O O O Pr Pr O O O Pr O O Pr O Pr Pr Pr Pr O O O Pr Pr O", "tags": "111011101000100000101010100111110001000011100110010010100101111001100101112111111212122221212121122212221112112222121112212121122211112222221121111111111111111111111111111111", "positions_angstrom": [[4.333, 8.479, 12.414], [8.284, 0.928, 9.308], [1.93, 5.762, 9.754], [2.651, 1.291, 7.32], [3.691, 7.212, 13.132], [8.149, 5.16, 14.296], [7.512, 8.557, 11.997], [8.625, 1.405, 6.21], [2.664, 9.816, 18.061], [2.862, 2.906, 7.25], [1.826, 6.92, 8.603], [10.411, 3.842, 6.161], [8.185, 7.42, 13.074], [6.499, 3.457, 7.484], [7.624, 4.631, 7.528], [4.256, 3.054, 6.329], [7.015, 5.874, 6.704], [8.949, 10.359, 5.788], [5.808, 3.784, 10.514], [7.37, 8.236, 5.662], [8.708, 4.194, 13.113], [3.783, 0.12, 7.357], [2.318, 4.161, 9.972], [3.461, 9.398, 6.326], [7.754, 6.725, 14.536], [7.291, 8.768, 8.868], [8.755, 1.414, 7.853], [8.109, 4.508, 11.64], [8.892, 1.848, 14.671], [7.41, 3.901, 10.302], [7.859, 0.803, 15.337], [4.694, 3.302, 11.597], [2.096, 7.242, 5.457], [6.136, 8.044, 7.978], [7.091, 1.838, 5.724], [3.342, 4.199, 11.27], [9.135, 4.276, 7.073], [0.604, 6.722, 5.944], [6.324, 7.329, 6.515], [3.176, 3.6, 8.709], [3.837, 7.24, 16.091], [3.889, 10.049, 12.922], [8.122, 2.69, 13.495], [7.843, 4.937, 9.091], [9.776, 2.42, 5.578], [7.538, 8.148, 10.388], [1.63, 8.346, 9.393], [1.421, 3.504, 6.744], [3.222, 7.095, 7.78], [10.313, 4.114, 13.055], [3.409, 7.758, 6.302], [8.639, 8.682, 7.909], [3.181, 0.555, 17.129], [4.869, 7.239, 5.793], [3.803, 8.424, 10.87], [10.0, 7.893, 5.679], [8.78, 8.806, 6.261], [2.228, 0.014, 10.885], [7.026, 10.352, 9.116], [7.943, 2.352, 10.122], [3.154, 0.751, 12.041], [3.048, 4.299, 19.464], [1.036, 3.302, 10.324], [5.224, 0.85, 7.133], [3.758, 9.966, 8.818], [9.585, 2.779, 15.798], [5.176, 3.463, 13.103], [0.204, 5.249, 5.324], [0.657, 6.54, 7.562], [2.828, 9.302, 9.94], [5.748, 2.313, 6.612], [9.54, 0.349, 10.092], [5.372, 5.188, 17.001], [6.155, 0.659, 19.984], [7.919, 2.448, 25.671], [6.122, 4.167, 19.946], [7.403, 5.902, 20.286], [4.881, 0.661, 21.52], [4.884, 7.697, 21.544], [8.847, 5.954, 21.791], [3.723, 9.414, 21.085], [2.669, 5.953, 25.665], [9.988, 7.717, 21.603], [10.361, 2.451, 25.614], [6.134, 6.052, 21.97], [7.921, 5.947, 25.666], [2.662, 9.452, 25.668], [10.314, 7.704, 23.657], [9.066, 7.7, 25.244], [2.874, 7.449, 18.942], [6.479, 9.448, 24.143], [0.968, 2.529, 21.804], [9.066, 0.697, 25.246], [4.715, 0.352, 16.602], [7.592, 4.195, 23.854], [6.032, 7.675, 19.895], [8.734, 0.681, 19.945], [3.813, 0.699, 25.244], [5.065, 0.698, 23.659], [7.594, 0.696, 23.858], [2.076, 9.269, 19.942], [5.065, 7.697, 23.657], [3.813, 7.701, 25.241], [3.815, 4.2, 25.245], [10.172, 0.683, 21.523], [8.91, 9.486, 21.739], [2.152, 1.653, 12.887], [1.229, 5.953, 24.138], [7.47, 9.473, 20.221], [8.626, 7.68, 19.996], [6.479, 5.947, 24.143], [7.593, 7.699, 23.856], [5.065, 4.198, 23.661], [10.316, 0.699, 23.658], [0.65, 7.809, 19.949], [10.362, 5.952, 25.611], [1.795, 2.563, 19.61], [10.238, 9.181, 16.934], [0.981, 9.416, 21.982], [2.343, 7.703, 23.849], [2.344, 0.702, 23.852], [6.179, 9.404, 21.981], [6.478, 2.445, 24.144], [7.46, 2.428, 20.299], [1.226, 9.453, 24.138], [7.59, 2.492, 18.22], [9.139, 7.678, 17.85], [10.357, 9.453, 25.613], [1.23, 2.451, 24.14], [2.668, 2.452, 25.669], [1.019, 0.545, 19.952], [8.929, 2.405, 21.76], [0.604, 4.38, 19.853], [6.124, 2.328, 21.984], [5.104, 9.448, 25.611], [9.066, 4.196, 25.241], [5.11, 2.448, 25.618], [5.112, 5.952, 25.617], [7.914, 9.448, 25.676], [2.344, 4.201, 23.854], [0.913, 5.963, 21.925], [10.016, 4.206, 21.565], [10.316, 4.197, 23.655], [1.958, 6.013, 19.992], [4.564, 5.265, 14.78], [3.444, 6.335, 21.335], [6.243, 6.951, 14.913], [0.847, 7.763, 14.212], [8.344, 9.832, 12.464], [3.525, 1.916, 20.849], [1.544, 2.651, 14.978], [7.811, 6.118, 18.185], [0.362, 2.433, 18.165], [8.617, 7.403, 15.745], [1.518, 6.088, 12.913], [9.225, 0.757, 17.635], [4.417, 2.907, 15.601], [2.226, 4.866, 14.575], [2.175, 0.649, 15.859], [5.431, 1.302, 14.6], [5.941, 8.596, 12.429], [7.755, 9.254, 18.18], [9.46, 4.275, 17.781], [10.166, 1.088, 13.982], [5.147, 3.2, 17.87], [1.849, 7.828, 16.598], [9.685, 9.224, 14.39], [4.394, 4.124, 21.465], [8.59, 4.198, 20.038], [0.184, 6.346, 17.651], [4.328, 1.685, 11.397], [5.626, 7.423, 17.34], [10.454, 1.735, 11.545], [3.073, 1.901, 18.078]]}, "structure_after_r2SCAN": {"cell_angstrom": [10.5, 10.5, 31.0], "elements": "Si Si O O O O Si Si O Si Si Si O O Si O O O O O Si Si Si O Si Si O O Si Si O Si O O O O O Si Si O O O O O O O O O O O Si O Si O O O Si O O O Si O O O O O O O O Si Si O O O O O Hf Hf Hf O O O Hf O O O O O Hf O Hf O Hf O O O O Hf O O Hf O Hf Hf Hf O O Hf Hf O Hf O O O O O Hf O O O O O Hf Hf Hf O Hf O Hf O O O O O O Hf O O O O O Hf O Hf Pr O O O O O Pr O O O Pr Pr O O O Pr O O Pr O Pr Pr Pr Pr O O O Pr Pr O", "tags": "111011101000100000101010100111110001000011100110010010100101111001100101112111111212122221212121122212221112112222121112212121122211112222221121111111111111111111111111111111", "positions_angstrom": [[4.041, 8.167, 12.271], [8.272, 0.928, 9.33], [1.965, 5.81, 9.778], [2.651, 1.291, 7.32], [3.26, 7.031, 13.088], [8.446, 5.215, 14.111], [7.067, 8.439, 11.934], [8.625, 1.405, 6.21], [3.326, 9.406, 17.87], [2.862, 2.906, 7.25], [1.826, 6.92, 8.603], [10.411, 3.842, 6.161], [8.049, 7.443, 12.863], [6.499, 3.457, 7.484], [7.624, 4.631, 7.528], [4.256, 3.054, 6.329], [7.015, 5.874, 6.704], [8.949, 10.359, 5.788], [5.698, 3.682, 10.294], [7.37, 8.236, 5.662], [8.615, 4.123, 12.956], [3.783, 0.12, 7.357], [2.302, 4.192, 9.93], [3.461, 9.398, 6.326], [7.656, 6.623, 14.277], [7.291, 8.768, 8.868], [8.755, 1.414, 7.853], [7.797, 4.538, 11.634], [9.023, 1.808, 14.467], [7.31, 3.876, 10.239], [8.025, 0.743, 15.17], [4.678, 3.205, 11.479], [2.096, 7.242, 5.457], [6.136, 8.044, 7.978], [7.091, 1.838, 5.724], [3.274, 4.066, 11.252], [9.135, 4.276, 7.073], [0.604, 6.722, 5.944], [6.324, 7.329, 6.515], [3.176, 3.6, 8.709], [3.695, 6.875, 16.042], [3.93, 9.802, 12.746], [8.035, 2.692, 13.527], [7.843, 4.937, 9.091], [9.776, 2.42, 5.578], [7.499, 8.182, 10.368], [1.513, 8.426, 9.183], [1.421, 3.504, 6.744], [3.222, 7.095, 7.78], [10.151, 3.838, 12.67], [3.409, 7.758, 6.302], [8.639, 8.682, 7.909], [3.622, 0.134, 16.834], [4.869, 7.239, 5.793], [3.468, 8.232, 10.753], [10.0, 7.893, 5.679], [8.78, 8.806, 6.261], [2.204, 0.021, 10.825], [7.026, 10.352, 9.116], [7.926, 2.364, 10.104], [3.219, 0.602, 12.023], [3.516, 3.997, 19.162], [0.973, 3.398, 10.132], [5.224, 0.85, 7.133], [3.758, 9.966, 8.818], [9.86, 2.651, 15.558], [5.314, 3.396, 12.914], [0.204, 5.249, 5.324], [0.657, 6.54, 7.562], [2.717, 9.295, 9.839], [5.748, 2.313, 6.612], [9.465, 0.308, 10.175], [5.454, 4.835, 16.739], [6.576, 0.429, 19.633], [8.305, 2.221, 25.292], [6.556, 3.94, 19.558], [7.819, 5.705, 19.909], [5.324, 0.39, 21.166], [5.197, 7.372, 21.099], [9.271, 5.77, 21.373], [4.111, 9.206, 20.96], [3.055, 5.726, 25.286], [10.455, 7.484, 21.178], [10.747, 2.224, 25.235], [6.559, 5.814, 21.575], [8.307, 5.72, 25.287], [3.048, 9.225, 25.29], [10.701, 7.477, 23.278], [9.452, 7.473, 24.865], [3.972, 7.135, 19.294], [6.865, 9.221, 23.765], [1.383, 2.315, 21.353], [9.452, 0.47, 24.867], [5.109, 0.115, 16.202], [7.978, 3.968, 23.475], [6.57, 7.476, 19.585], [9.14, 0.504, 19.631], [4.199, 0.472, 24.865], [5.451, 0.471, 23.28], [7.98, 0.469, 23.479], [2.55, 9.098, 19.734], [5.452, 7.47, 23.278], [4.199, 7.474, 24.862], [4.201, 3.973, 24.866], [10.561, 0.479, 21.148], [9.353, 9.235, 21.358], [2.257, 1.471, 12.938], [1.615, 5.726, 23.759], [7.869, 9.234, 19.906], [9.156, 7.484, 19.53], [6.865, 5.72, 23.764], [7.979, 7.472, 23.477], [5.451, 3.971, 23.282], [10.702, 0.472, 23.279], [1.331, 7.496, 19.641], [10.748, 5.725, 25.232], [2.204, 2.334, 19.244], [10.262, 9.151, 16.335], [1.386, 9.225, 21.612], [2.729, 7.476, 23.471], [2.73, 0.475, 23.473], [6.576, 9.138, 21.615], [6.864, 2.218, 23.765], [7.875, 2.236, 19.948], [1.612, 9.226, 23.76], [7.894, 2.29, 17.875], [9.219, 7.569, 17.338], [10.743, 9.226, 25.234], [1.616, 2.224, 23.762], [3.054, 2.225, 25.291], [1.404, 0.309, 19.548], [9.354, 2.229, 21.409], [1.063, 4.254, 19.458], [6.564, 2.082, 21.625], [5.49, 9.221, 25.232], [9.452, 3.969, 24.862], [5.496, 2.221, 25.239], [5.498, 5.725, 25.238], [8.3, 9.221, 25.298], [2.73, 3.974, 23.475], [1.298, 5.73, 21.603], [10.442, 4.012, 21.163], [10.702, 3.97, 23.276], [2.576, 5.761, 19.892], [4.413, 5.008, 14.671], [3.856, 5.842, 21.42], [6.136, 6.563, 14.587], [0.542, 7.642, 13.83], [7.235, 9.866, 12.666], [3.957, 1.605, 20.418], [1.91, 2.291, 15.195], [8.094, 5.88, 17.795], [0.849, 2.303, 17.69], [8.348, 7.498, 15.454], [1.234, 5.748, 12.834], [9.516, 0.652, 17.341], [4.36, 2.622, 15.274], [2.049, 4.497, 14.466], [2.484, -0.03, 15.697], [5.727, 1.166, 14.132], [5.597, 7.787, 12.092], [8.065, 9.191, 17.891], [9.944, 4.239, 17.473], [10.085, 0.954, 13.586], [5.491, 2.812, 17.554], [1.824, 7.972, 15.834], [9.342, 9.198, 14.089], [4.905, 3.779, 21.098], [9.036, 3.989, 19.641], [0.342, 6.431, 17.108], [4.365, 1.564, 11.355], [5.579, 7.055, 17.232], [10.725, 1.692, 11.409], [3.399, 1.539, 17.664]]}, "notes_on_the_results": {"known_limit": "Where our DFT code holds a lanthanide's 4f shell in the core, it uses pslibrary's PAW files with an added f projector. That projector was set by agreement with VASP, so a repeat in VASP isn't wholly independent. "}, "run_times": ["melt and quench of 2 cells with the learned potential PET-MAD, 64 runs (174 atoms): 2,315 to 6,805 s each on 4 vCPUs (AMD EPYC, Intel Xeon).", "r²SCAN relaxation in our DFT code, 128 runs (174 atoms): 188 to 1,014 s each on 16 vCPUs (AMD EPYC, Intel Xeon).", "HSE06 single point in our DFT code, 4 runs (174 atoms): 614 to 946 s each on 16 vCPUs (AMD EPYC, Intel Xeon)."]}